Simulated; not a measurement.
{"property": "how strain changes a hop's barrier", "host": "fcc Rh", "formula": "Rh", "defect": "Ni on a site of Rh paired with a vacancy of Rh", "symbol": "Ni_Rh–v_Rh", "method": "Plane-wave PAW DFT, in a supercell of 108 sites with 4×4×4 k-points, Methfessel–Paxton smearing of 0.2 eV and the defect's own symmetry, at 0 K and without vibrations, dispersion or spin–orbit coupling. The starts are the lowest form and the highest saddle of the lowest path for long-range travel that a search with elastic bands had found in r²SCAN, without strain and with an older build. That path keeps the vacancy within 3.9 Å of the guest. PBEsol relaxed the atoms to 0.005 eV/Å without strain, and to 0.01 at each strain of the series. The saddle, to twice those forces, came from a minimum-mode search on 2×2×2 k-points that tested its curvature and order once but not its ends, and was mostly followed by relaxations across that mode and our own Newton steps along it. r²SCAN and RPBE each moved the atoms again, without strain. Each method has its own lattice and elastic constants, and its cutoff's middle is 390 eV in PBEsol, 570 eV in r²SCAN and 390 eV in RPBE. Each relaxed cell was searched for lower electronic states of that symmetry. A strained one starts from the unstrained structure and magnetic order, so another form may come lower under strain. Dipoles come from the stress less the perfect supercell's, averaged over the defect's own symmetry.", "known_error": "This kind missed its check against measurements. The main methods missed five measured migration volumes, all small and four of them in metals, by 93% of their mean size on average, and one in its sign. PBEsol came within 15% on average of ten activation volumes of diffusion in Cu, Ag, Au and Al, but those are mostly the vacancy's formation. Five interstitials' anisotropies at rest in bcc metals came within 4% on average, though four were measured only as one range. No compound or saddle's anisotropy was checked. The k-mesh suits the barrier and the migration volume, in which its error mostly cancels, but is coarse for each state's own relaxation volume and dipole. ", "definitions": "Strain and stress are positive in tension. The conventional cell's a lies along x and its b in the plane of x and y, and tensors are listed as xx, yy, zz, yz, xz and xy. The elastic dipole is minus the formation energy's slope in the strain, with the atoms' chemical potentials fixed. The relaxation volume is that energy's slope in the pressure, where 1 Å³ is 6.24 meV/GPa. It's the crystal's change of volume at a fixed number of sites. An atom's listed neighbours are only its nearest, and may leave out bonds that are over about a tenth longer. So these volumes and the series leave out the new site that a vacancy's atom may take elsewhere, which its formation volume and enthalpy would include. The barrier is the saddle's energy over the lowest form's, which needn't lie beside it, and leaves out the defect's formation. The migration dipole is the saddle's less the mean over the lowest form's orientations, and a positive migration volume means that pressure raises the barrier. Under biaxial strain the crystal is a film on the named plane with a free face, and under uniaxial stress a bar along the named direction with free sides, both by linear elasticity. Slopes are for the printed orientation under each equivalent plane or direction. The series takes at each sign the one that lowers the energy most, as if the defect could turn, and does so for the form and the saddle separately, so it gives the easiest copy of this hop, which needn't be enough for long-range travel. The barrier's slopes hold only while a strain splits the lowest form's orientations by less than kT.", "notes": [], "host_crystal": {"space_group": "Fm-3m", "a_b_c_Å": {"PBEsol": [3.78, 3.78, 3.78], "r²SCAN": [3.8, 3.8, 3.8], "RPBE": [3.853, 3.853, 3.853]}, "volume_per_atom_Å3": {"PBEsol": 13.5, "r²SCAN": 13.72, "RPBE": 14.3}, "bulk_modulus_GPa": {"PBEsol": 296, "r²SCAN": 282, "RPBE": 239}, "elastic_constants_in_PBEsol_GPa": {"C11": 473, "C12": 208, "C44": 214}}, "lowest_form": {"structure_in_PBEsol": {"point_group_within_0.04_Å": "mm2", "in_words": "One Ni has 11 Rh at 2.62 to 2.69 Å, and lies on a site of Rh, which in the perfect crystal has 12 neighbours at a mean 2.67 Å. A site of Rh, which in the perfect crystal has 12 neighbours at a mean 2.67 Å, is empty, with 11 Rh at 2.62 to 2.63 Å and 1 Ni at 2.65 Å from its middle.", "nearest_atoms_Å": ["Ni -0.94 -0.94 0.00", "Rh 0.92 -0.93 1.85", "Rh -0.93 0.92 1.85", "Rh 0.92 -0.93 -1.85", "Rh -0.93 0.92 -1.85", "Rh -0.93 2.79 0.00", "Rh 0.94 2.80 1.86", "Rh 2.79 -0.93 0.00", "Rh 2.80 2.80 0.00", "Rh 2.80 0.94 1.86", "Rh 0.94 2.80 -1.86", "Rh 2.80 0.94 -1.86", "Rh -2.81 0.93 0.00", "Rh 0.93 -2.81 0.00", "Rh -2.83 -0.95 1.87", "Rh -0.95 -2.83 1.87", "Rh -2.83 -0.95 -1.87", "Rh -0.95 -2.83 -1.87", "Rh -2.84 -2.84 0.00"]}, "change_in_the_cell's_moment_μB": {"PBEsol": 0.0, "r²SCAN": 2.0, "RPBE": 0.0}, "guest's_moment_μB": {"PBEsol": 0.0, "r²SCAN": 0.8, "RPBE": 0.0}, "Bader_charges_and_volumes_in_PBEsol": "Ni +0.17 e and 11.2 Å³", "elastic_dipole_eV": {"PBEsol": [-13.0, -13.0, -14.0, 0.0, 0.0, 0.9], "r²SCAN": [-12.3, -12.3, -13.0, 0.0, 0.0, 0.8], "RPBE": [-10.5, -10.5, -11.4, 0.0, 0.0, 0.8]}, "relaxation_volume_Å3": {"PBEsol": -7.2, "r²SCAN": -7.1, "RPBE": -7.2}}, "saddle": {"structure_in_PBEsol": {"point_group_within_0.04_Å": "m", "in_words": "One Ni has 10 Rh at 2.38 to 2.69 Å, and lies 0.21 Å from a site of Rh, which in the perfect crystal has 12 neighbours at a mean 2.67 Å. One Rh lies between the sites, with 1 Ni at 2.38 Å and 3 Rh at 2.43 to 2.52 Å. A site of Rh, which in the perfect crystal has 12 neighbours at a mean 2.67 Å, is empty, with 10 Rh at 2.57 to 2.78 Å and 1 Ni at 2.85 Å from its middle. A second has the same distances.", "nearest_atoms_Å": ["Ni -1.53 -0.74 -0.74", "Rh 0.45 0.19 0.19", "Rh -1.46 1.25 1.25", "Rh 2.56 -0.70 -0.70", "Rh -3.25 -2.57 -0.67", "Rh 2.50 1.23 1.23", "Rh -3.25 -0.67 -2.57", "Rh 0.53 -2.46 -0.62", "Rh 0.53 -0.62 -2.46", "Rh -1.36 -2.56 -2.56", "Rh -3.24 1.22 -0.68", "Rh -3.24 -0.68 1.22", "Rh 0.54 3.04 1.18", "Rh 0.54 1.18 3.04", "Rh -1.33 -2.52 1.21", "Rh -1.33 1.21 -2.52", "Rh 0.54 -2.53 3.08", "Rh 0.54 3.08 -2.53", "Rh -1.33 3.09 -0.68", "Rh -1.33 -0.68 3.09"]}, "change_in_the_cell's_moment_μB": {"PBEsol": 0.0, "r²SCAN": 2.4, "RPBE": 0.0}, "guest's_moment_μB": {"PBEsol": 0.0, "r²SCAN": 0.8, "RPBE": 0.0}, "Bader_charges_and_volumes_in_PBEsol": "Ni +0.15 e and 10.4 Å³; Rh +0.04 e and 16.4 Å³", "elastic_dipole_eV": {"PBEsol": [-2.1, -13.2, -13.2, -0.5, -0.4, -0.4], "r²SCAN": [-1.9, -12.0, -12.0, -0.6, -0.5, -0.5], "RPBE": [-0.8, -10.5, -10.5, -0.6, -0.3, -0.3]}, "relaxation_volume_Å3": {"PBEsol": -5.1, "r²SCAN": -4.9, "RPBE": -4.9}}, "hop": {"largest_moves_between_its_ends": "Rh by (0.0, 1.8, -1.8) Å", "barrier_eV": {"PBEsol": 1.71, "r²SCAN": 1.58, "RPBE": 1.49}, "migration_dipole_eV": {"PBEsol": [11.2, 0.1, 0.1, -0.5, -0.4, -0.4], "r²SCAN": [10.6, 0.6, 0.6, -0.6, -0.5, -0.5], "RPBE": [10.0, 0.3, 0.3, -0.6, -0.3, -0.3]}, "migration_volume_Å3": {"PBEsol": 2.1, "r²SCAN": 2.2, "RPBE": 2.4}, "slopes_of_the_barrier": {"meV_per_%_of_biaxial_strain": {"(1 1 1)": {"PBEsol": -69, "r²SCAN": -74, "RPBE": -63}, "(1 -1 -1)": {"PBEsol": -54, "r²SCAN": -53, "RPBE": -52}, "(1 1 -1), (1 -1 1)": {"PBEsol": -52, "r²SCAN": -52, "RPBE": -46}}, "meV_per_%_of_strain_under_uniaxial_stress": {"[1 0 0]": {"PBEsol": -111, "r²SCAN": -103, "RPBE": -98}, "[0 1 0], [0 0 1]": {"PBEsol": 33, "r²SCAN": 29, "RPBE": 28}}}, "classical_rates_with_an_assumed_prefactor_of_1e13_per_s": {"at_400_°C": {"log10_of_hops_per_s": {"PBEsol": 0.2, "r²SCAN": 1.2, "RPBE": 1.9}, "factor_at_1_GPa_of_pressure": {"PBEsol": 0.8, "r²SCAN": 0.79, "RPBE": 0.78}, "range_of_the_methods_in_decades": 1.7}}}, "agreement_of_the_methods": "Each of the defect's volumes and slopes has 3 methods. Of the 8 that aren't close to zero, they agree on every sign, and their range is a median 11% of the largest size.", "series_in_PBEsol": {"hydrostatic_pressure": {"volume_change_%": [-1.5, 0.0, 1.5], "pressure_GPa": [4.63, 0.0, -4.26], "lowest_form": {"mean_distance_from_Ni_to_its_11_nearest_Rh_Å": [2.631, 2.646, 2.662], "mean_distance_from_an_empty_site_of_Rh_to_its_neighbours_Å": [2.614, 2.631, 2.65]}, "saddle": {"mean_distance_from_Ni_to_its_8_nearest_Rh_Å": [2.546, 2.559, 2.573], "mean_distance_from_an_empty_site_of_Rh_to_its_neighbours_less_any_that_has_left_its_site_Å": [2.666, 2.682, 2.698]}, "barrier_eV": [1.767, 1.709, 1.651]}, "biaxial_strain_on_(1 1 1)_unless_another_is_named": {"strain_%": [-2.0, -1.0, 0.0, 1.0, 2.0], "stress_GPa": [-14.8, -6.96, 0.0, 6.14, 11.53], "volume_change_per_unit_strain": 1.47, "lowest_form": {"plane": ["(1 1 1)", "(1 1 1)", null, "(1 -1 -1)", "(1 -1 -1)"], "mean_distance_from_Ni_to_its_11_nearest_Rh_Å": [2.615, 2.63, 2.646, 2.66, 2.673], "mean_distance_from_an_empty_site_of_Rh_to_its_neighbours_Å": [2.598, 2.615, 2.631, 2.649, 2.667]}, "saddle": {"plane": ["(1 1 -1)", "(1 1 -1)", null, "(1 1 1)", "(1 1 1)"], "mean_distance_from_Ni_to_its_8_nearest_Rh_Å": [2.541, 2.55, 2.559, 2.575, 2.589], "mean_distance_from_an_empty_site_of_Rh_to_its_neighbours_less_any_that_has_left_its_site_Å": [2.649, 2.665, 2.682, 2.696, 2.711]}, "barrier_eV": [1.78, 1.757, 1.709, 1.643, 1.566]}, "uniaxial_stress_along_[1 0 0]_unless_another_is_named": {"strain_%": [-1.0, 0.0, 1.0], "stress_GPa": [-3.49, 0.0, 3.43], "volume_change_per_unit_strain": 0.39, "lowest_form": {"direction": ["[0 0 1]", null, "[1 0 0]"], "mean_distance_from_Ni_to_its_11_nearest_Rh_Å": [2.64, 2.646, 2.649], "mean_distance_from_an_empty_site_of_Rh_to_its_neighbours_Å": [2.626, 2.631, 2.635]}, "saddle": {"direction": ["[0 1 0]", null, "[1 0 0]"], "mean_distance_from_Ni_to_its_8_nearest_Rh_Å": [2.557, 2.559, 2.565], "mean_distance_from_an_empty_site_of_Rh_to_its_neighbours_less_any_that_has_left_its_site_Å": [2.677, 2.682, 2.685]}, "barrier_eV": [1.68, 1.709, 1.6]}}, "run_times": ["PBEsol relaxation and search for lower states of the perfect supercell, in the DFT code (108 atoms): 56 s on 32 vCPUs (AMD EPYC).", "PBEsol relaxation and search for lower states, in the DFT code (107 atoms): 294 s on 32 vCPUs (AMD EPYC).", "PBEsol relaxations and searches for lower states under strain of the perfect supercell, in the DFT code, 7 runs (108 atoms): 118 to 428 s each on 32 vCPUs (AMD EPYC).", "PBEsol relaxations and searches for lower states under strain, in the DFT code, 3 runs (107 atoms): 486 to 2,396 s each on 32 vCPUs (AMD EPYC, Intel Xeon).", "PBEsol saddle search, in the DFT code (107 atoms): 498 s on 32 vCPUs (Intel Xeon).", "PBEsol saddle search and search for lower states, in the DFT code (107 atoms): 716 s on 32 vCPUs (Intel Xeon).", "PBEsol saddle searches and searches for lower states under strain, in the DFT code, 3 runs (107 atoms): 1,001 to 2,321 s each on 32 vCPUs (AMD EPYC, Intel Xeon).", "r²SCAN relaxation and search for lower states of the perfect supercell, in the DFT code (108 atoms): 160 s on 32 vCPUs (AMD EPYC).", "r²SCAN relaxation and search for lower states, in the DFT code (107 atoms): 1,726 s on 32 vCPUs (AMD EPYC).", "r²SCAN saddle search and search for lower states, in the DFT code (107 atoms): 2,058 s on 32 vCPUs (AMD EPYC).", "RPBE relaxation and search for lower states of the perfect supercell, in the DFT code (108 atoms): 70 s on 32 vCPUs (AMD EPYC).", "RPBE relaxation and search for lower states, in the DFT code (107 atoms): 406 s on 32 vCPUs (AMD EPYC).", "RPBE saddle search and search for lower states, in the DFT code (107 atoms): 476 s on 32 vCPUs (AMD EPYC)."]}